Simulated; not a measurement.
{"material": "amorphous Si₉₀Y₁₀ oxynitride with 63% N", "nominal_atomic_percent": {"N": 37.63, "O": 22.1, "Si": 36.25, "Y": 4.03}, "how_its_cells_were_made": "The learned potential PET-MAD-S 1.6 cooled 6 melts of about 101 atoms (starting temperature 3500 to 4200 K) at 77 to 93 K/ps, with its pressure corrected to DFT's, to 45% of their starting temperature, and then to 300 K in a few ps. VASP, in r²SCAN+rVV10 without spin, then relaxed each glass's atoms and volume at 0 K. Springs kept the hot anions from pairing. So fast a quench leaves more disorder than a real glass has, and the composition may really crystallise or unmix.", "cell": "Number 1 of 6. One cell's values scatter about the glass's.", "atoms_in_the_cell": {"N": 38, "O": 23, "Si": 37, "Y": 4}, "structure": {"method": "A learned potential's quench, last relaxed in r²SCAN+rVV10 by our DFT code.", "cubic_cell_side_angstrom": 10.966, "positions_angstrom": {"N": [[10.71, 8.91, 2.17], [3.3, 7.68, 1.22], [0.16, 4.49, 9.14], [0.87, 0.42, 0.56], [6.15, 7.92, 1.58], [0.71, 9.28, 9.59], [1.14, 10.37, 5.75], [7.42, 7.11, 7.37], [9.56, 6.69, 9.02], [5.31, 10.58, 8.58], [3.78, 9.75, 10.42], [2.76, 9.33, 7.78], [4.18, 9.79, 2.65], [9.35, 4.33, 10.93], [4.8, 5.6, 0.89], [8.02, 3.65, 8.94], [6.83, 10.23, 0.11], [0.99, 7.12, 7.46], [7.13, 6.35, 4.6], [9.56, 4.7, 4.04], [7.31, 1.57, 7.13], [5.35, 2.46, 8.32], [7.2, 6.11, 10.29], [6.53, 3.57, 0.31], [2.7, 5.08, 6.48], [0.25, 3.67, 6.22], [7.87, 8.87, 8.91], [3.54, 10.56, 5.27], [2.49, 2.3, 5.08], [10.88, 6.54, 0.57], [7.92, 10.07, 2.73], [2.36, 4.95, 2.35], [3.69, 3.55, 10.29], [2.59, 7.17, 9.55], [1.79, 0.59, 3.09], [4.38, 6.86, 3.33], [8.62, 8.52, 0.52], [9.75, 8.61, 6.86]], "O": [[5.82, 0.39, 4.09], [9.79, 9.75, 4.54], [7.21, 1.8, 2.37], [9.45, 10.85, 10.16], [5.57, 8.74, 4.7], [8.2, 1.06, 4.65], [9.76, 0.32, 6.64], [3.09, 1.01, 8.93], [10.05, 0.61, 2.62], [5.17, 7.57, 10.08], [1.98, 2.97, 7.8], [0.65, 2.77, 2.05], [10.33, 2.22, 8.62], [2.58, 7.89, 5.51], [6.75, 4.41, 6.73], [4.91, 3.18, 2.03], [9.68, 5.84, 6.54], [7.26, 4.5, 2.7], [5.19, 6.47, 6.05], [0.74, 6.02, 4.92], [4.92, 1.19, 10.75], [8.95, 6.63, 2.39], [7.46, 10.05, 6.41]], "Si": [[8.24, 0.52, 6.16], [4.85, 3.98, 0.48], [1.65, 8.25, 8.65], [9.65, 3.45, 9.47], [9.87, 7.66, 1.37], [10.47, 9.95, 5.98], [5.93, 6.75, 0.3], [2.55, 9.43, 6.09], [5.35, 10.61, 10.42], [7.29, 9.16, 1.43], [6.76, 5.99, 6.26], [10.25, 7.07, 7.46], [2.13, 0.61, 4.79], [8.3, 9.69, 10.28], [10.46, 4.99, 5.39], [5.5, 7.1, 4.57], [4.59, 8.23, 2.29], [2.05, 3.52, 6.15], [5.92, 0.95, 7.82], [10.34, 5.73, 10.19], [3.65, 7.99, 10.52], [7.9, 7.13, 9.05], [9.69, 10.01, 2.96], [6.62, 3.22, 1.98], [8.23, 5.59, 3.5], [3.52, 6.07, 2.03], [6.9, 3.18, 7.76], [0.08, 10.54, 10.36], [1.87, 6.5, 6.03], [7.68, 4.47, 10.45], [7.28, 0.56, 3.41], [4.77, 10.11, 4.19], [3.54, 10.4, 8.8], [8.05, 8.75, 7.22], [4.16, 2.1, 9.58], [0.38, 3.29, 7.86], [0.51, 1.16, 2.06]], "Y": [[0.1, 4.91, 2.23], [2.01, 9.68, 1.66], [2.81, 2.85, 2.86], [2.58, 5.1, 8.82]]}}, "density": {"method": "The volume that VASP's r²SCAN+rVV10 gave after the learned potential's quench.", "known_error": "It was 4% from the measured density (root mean square) in 45 oxide glasses and dense films.", "g_per_cm3": 2.89}, "thermal_conductivity": {"method": "Calculated by the harmonic theory of Allen and Feldman, in r²SCAN+rVV10 without spin, by our plane-wave PAW DFT code. That relaxed the cell's atoms again at its volume, to 0.003 eV/Å, and found its force constants by perturbation theory, at 500 eV and Γ. They were interpolated to 4×4×4 wavevectors, with the long-ranged forces of the Born charges. A mode's diffusivity sums its couplings to the others by the heat flux, and we gave that sum's delta function a Gaussian's standard deviation of 1.6 meV, which is four spacings of the lower half of the modes. The modes have Bose–Einstein statistics, and the structure is frozen at every temperature. Anharmonicity, the long free paths of sound waves, any electrons' heat and a film's interfaces are left out.", "known_error": "It usually reads low, and it failed its check on films. For about 55 bulk oxide glasses at room temperature, it gave a median 0.8 of the measured value, and 0.65 to 1.1 for eight in ten. About a quarter of those were measured as diffusivities, which we multiplied by our own heat capacities. For 19 oxide and nitride films the median was 0.8 too, but that range was 0.5 to 1.6, and it predicted the changes between one laboratory's films no better than assuming none. In–Zn and In–Ga–Zn oxides read 0.45 to 0.75, and no oxide of Hf or Zr could be checked. Other temperatures are nearly unchecked, and the cold values can be much lower still, as Si₃N₄'s was at 100 K.", "at_300_k_w_per_m_k": 0.925, "along_x_y_and_z_at_300_k_w_per_m_k": [0.783, 1.04, 0.949], "by_temperature_w_per_m_k": {"100 K": 0.383, "150 K": 0.58, "200 K": 0.728, "250 K": 0.839, "300 K": 0.925, "400 K": 1.04, "500 K": 1.12, "600 K": 1.17}}, "dielectric_response": {"method": "Perturbation theory in r²SCAN+rVV10 by our DFT code, on a shifted 2×2×2 mesh, with the ions' part from the harmonic modes at Γ. One soft mode can dominate that part in a cell.", "known_error": "These weren't themselves checked against measurements. In 356 oxide cells both constants were a median 2% above those of a method in VASP, whose static constant erred by about 25% against measured oxides. That one was 1.6 to 1.8 times too high for five of nine films with much La or Zr, and only 0.4 to 0.6 of the four highest measured constants, those of Nb₂O₅, SrTa₂O₆, LaLuO₃ and a bismuth borate.", "electronic_dielectric_constant": 3.33, "static_dielectric_constant": 6.79, "mean_born_charges_e": {"N": -2.26, "O": -1.88, "Si": 3.12, "Y": 3.46}}, "run_times": ["r²SCAN+rVV10 relaxation, perturbation theory with a field and Allen–Feldman sums in our DFT code (102 atoms): 369 s on 16 vCPUs (AMD EPYC)."]}